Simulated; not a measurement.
{"formula": "K3NaAg2P2", "space_group": "Pm", "property": "Bader charges", "method": {"name": "r²SCAN+rVV10, with Bader's analysis of the density", "program": "our DFT code", "known_error": "In our tests on over 100 crystals, our DFT code's and VASP's mean charges of an element differed by 0.01 e in the median, and by about 0.3 e at most, in perchlorates, where our DFT code's match a calculation with all the electrons."}, "notes": ["A Bader charge is not an oxidation state: in a salt it's usually smaller, and in an alloy it also counts how the atoms share the space.", "Our own script averages the atoms' charges, and gives any maximum of the density on a bond between two like atoms of a non-metal or metalloid to those atoms.", "The remaining notes are on the crystal's structure and ground state.", "The gap in r²SCAN+rVV10 is typically 20 to 30% too narrow, by our tests."], "structure": {"cell": {"a": 6.013, "b": 5.771, "c": 6.166, "beta": 102.46}, "sites": [["K", "1a", 0, 0, 0], ["K", "1a", 0.3503, 0, 0.6671], ["K", "1b", 0.0781, 0.5, 0.3795], ["Na", "1b", 0.7116, 0.5, 0.7045], ["Ag", "2c", 0.544, 0.2498, 0.1976], ["P", "1a", 0.7968, 0, 0.461], ["P", "1b", 0.3053, 0.5, 0.9238]], "relaxed_in": "r²SCAN+rVV10", "starting_structure": "a calculated one from the Open Quantum Materials Database"}, "values": {"mean_charges_e": {"K": 0.74, "Na": 0.81, "Ag": -0.23, "P": -1.29}, "mean_basin_volumes_Å3": {"K": 21.6, "Na": 11.8, "Ag": 28.4, "P": 37.7}}, "ground_state": {"method": "r²SCAN+rVV10", "program": "our DFT code", "energy_above_hull_meV_per_atom": 19, "magnetic_order": "none"}, "run_times": {"this_property": ["Our DFT code, r²SCAN+rVV10 single point with Bader charges (8 atoms, 180 k-points): 29 s on 4 vCPUs (AMD EPYC)."]}}